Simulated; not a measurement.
{"formula": "NaLiThF6", "space_group": "P4_2nm", "property": "spin–orbit splittings at the band edges", "method": {"name": "r²SCAN with spin–orbit coupling", "program": "dft", "known_error": "In our tests on 11 semiconductors with no atom heavier than tellurium, r²SCAN's split-off energies were typically 5% under the measured ones (in Carrier and Wei, arXiv:cond-mat/0403409), while its gaps are usually too narrow, and its spin splittings have had only one test against measurement (Sakano et al., arXiv:1205.3005)."}, "notes": ["The bands, and so the gap, were made self-consistent with spin–orbit coupling, with no atom moved.", "Coordinates of k are in the reciprocal axes of the conventional cell.", "The remaining notes are on the crystal's structure and ground state.", "The gap of a halide in r²SCAN is typically 25 to 35% too narrow, by our tests.", "With spin–orbit coupling a gap in r²SCAN is usually too narrow, so it needn't be nearer the real one than the gap without."], "caution": "Some of these results are doubtful; see the notes after them.", "structure": {"cell": {"a": 5.092, "c": 10.114}, "sites": [["Na", "2a", 0, 0, 0], ["Li", "2a", 0, 0, 0.3258], ["Th", "2a", 0, 0, 0.6645], ["F", "4c", 0.1902, 0.1902, 0.4896], ["F", "4c", 0.1888, 0.1888, 0.1762], ["F", "4c", 0.2121, 0.2121, 0.826]], "relaxed_in": "r²SCAN", "starting_structure": "a calculated one from the Alexandria database"}, "values": {"r²SCAN_gap_without_the_coupling_eV": 7.49, "r²SCAN_gap_with_the_coupling_eV": 7.26, "valence_top_at": "near k = (0.08, 0, 0)", "conduction_bottom_at": "A", "valence_spin_splitting_meV": 33, "valence_spin_splitting_coefficient_α_eV_Å": 0.19, "conduction_spin_splitting_meV": 0, "conduction_spin_splitting_coefficient_α_eV_Å": "under 0.05"}, "ground_state": {"method": "r²SCAN", "program": "dft", "energy_above_hull_meV_per_atom": 109, "magnetic_order": "none"}, "notes_on_the_results": {"notes": ["Without the coupling, the valence edge at Γ has three levels within 111 meV. With it, the second pair of levels there lies 77 meV lower than the first, and the third 170 meV lower. The closest fit to one threefold level has a split-off energy of 107 meV. That doesn't count as a value, since without the coupling another level lies only 31 meV beyond them, and may be among those pairs.", "Without the coupling, the conduction edge isn't a threefold level that lies clear of the other bands, so it gets no split-off energy.", "Spins at the valence edge: the band's two branches lie 33 meV apart. The edge lies 0.103 Å⁻¹ from Γ, where time reversal makes them meet, and 9.0 meV higher than the band there. Near Γ they part by 2αk, with a linear coefficient α of 0.19 eV Å across [0 0 1] and next to nothing along it. The spins circle round the point at right angles to k, in Rashba's pattern. Their component along any one axis makes up at most 50% of their squared length, with each direction of k weighted by its splitting squared. Rashba's pattern makes up 100% of the spins' squared length, with the same weights.", "Spins at the conduction edge: the band's two branches lie within 1 meV of each other. Near A they have no splitting that is linear in k, or one with a coefficient under 0.05 eV Å. The fit gives about 0.006, which is too small to be resolved here."]}, "run_times": {"this_property": ["r²SCAN+SOC single point with band energies (18 atoms, 75 k-points, with a search for the band edges over many further k-points): 44 s on 16 vCPUs (Intel Xeon)."]}}